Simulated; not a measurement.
{"formula": "Li6O(PO4)Cl", "space_group": "F-43m", "property": "piezoelectric response", "method": {"name": "r²SCAN, from the Berry phases and stresses of strained cells, the Born charges and the vibrations at Γ, at 0 K", "program": "dft", "known_error": "In our tests of r²SCAN on three crystals like wurtzite, d₃₃ was 2 to 20% from the measured one, and a soft crystal's coefficients, or those whose electrons' and atoms' parts largely cancel, can be much further off."}, "notes": ["The remaining notes are on the crystal's structure and ground state.", "The gap in r²SCAN is typically 20 to 30% too narrow, by our tests."], "caution": "Some of these results are doubtful; see the notes after them.", "structure": {"cell": {"a": 8.207}, "sites": [["Li", "24f", 0.2334, 0, 0], ["P", "4c", 0.25, 0.25, 0.25], ["O", "4a", 0, 0, 0], ["O", "16e", 0.3586, 0.3586, 0.3586], ["Cl", "4d", 0.75, 0.75, 0.75]], "relaxed_in": "r²SCAN", "starting_structure": "a calculated one from the Materials Project"}, "values": {"largest_longitudinal_e_C_per_m2": null, "largest_longitudinal_d_pC_per_N": null, "largest_shear_d_pC_per_N": null, "size_of_hydrostatic_d_pC_per_N": null, "largest_longitudinal_g_mV_m_per_N": null, "largest_thickness_coupling_k2_percent": null, "largest_shear_thickness_coupling_k2_percent": null, "largest_clamped_film_e31f_C_per_m2": null, "largest_harvesting_figure_GPa": null, "e_C_per_m2": null, "d_pC_per_N": null}, "ground_state": {"method": "r²SCAN", "program": "dft", "energy_above_hull_meV_per_atom": 5, "magnetic_order": "none"}, "notes_on_the_results": {"notes": ["No reliable coefficients were found. A vibration at Γ is imaginary, at 99i cm⁻¹, so in r²SCAN the crystal would distort, unless zero-point motion or heat holds it. The response to a strain is given only at a minimum. That vibration's kinetic energy is 97% Li. Moving the atoms along the vibration at 99i cm⁻¹ would lower the space group to I-4, R3 or Cm, or further, depending on how its components are combined."]}, "run_times": {"this_property": ["r²SCAN DFPT Γ-point phonons, permittivity and Born charges with their ground state (13 atoms, 4×4×4 k-mesh, further k-points of its own for the field's response): 55 s on 4 vCPUs (Intel Xeon)."]}}